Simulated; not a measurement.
{"formula": "Y2GeO5", "space_group": "Pnma", "property": "Seebeck coefficient against doping and temperature", "of": {"carriers": "electrons"}, "method": {"name": "Boltzmann equation at a constant relaxation time, on HSE06's bands with spin–orbit coupling, as our own script fitted them to its levels and r²SCAN's", "program": "The DFT code and BoltzTraP2 26.3.1", "known_error": "In our only tests with gaps over 1 eV in r²SCAN, on three oxides and TiCoSb, whose gaps reach 2.2 eV, it fell short of all 14 measured coefficients, typically by a third. Our checks add no k-points between the lines that a note describes, so a value can occasionally be off by several times what they show, above all where many bands cross near an edge, as in a supercell."}, "notes": ["Each mass is that of one parabolic band with as many electrons and the same conductivity or Seebeck coefficient.", "The values without an axis are for grains of all orientations side by side.", "While one sign of carrier conducts, the coefficient depends on how the relaxation time changes with energy, and not on its length. The second set of values has scattering in proportion to the density of states, which in doped crystals missed measurements by more, nearly always falling short, and sometimes had the wrong sign.", "The highest power factor is sought among the dopings of 10¹⁷ to 10²¹ per cm³ that give the coefficient the carriers' own sign, and leave the Fermi level within 0.5 eV of the gap.", "Doping only moves the Fermi level in the static crystal's bands, which is crude at 10²¹ per cm³. Phonon drag and polarons are left out, and whether the crystal can be so doped or so heated isn't calculated.", "The remaining notes are on the crystal's structure and ground state.", "The gap in r²SCAN is typically 20 to 30% too narrow, by our tests."], "caution": "Some of these results are doubtful; see the notes after them.", "values": {"net_doping_per_cm3": [1e+18, 1e+19, 1e+20, 1e+21], "seebeck_coefficient_microvolt_per_K": {"300 K": [-394, -205, -64, null], "600 K": [-486, -290, -119, null], "900 K": [-540, -344, -162, null]}, "seebeck_coefficient_with_scattering_by_density_of_states_microvolt_per_K": {"300 K": [-348, -162, -37, null], "600 K": [-435, -241, -77, null], "900 K": [-485, -289, -110, null]}, "seebeck_coefficient_by_axis_microvolt_per_K": {"a": {"300 K": [-394, -204, -62, null], "600 K": [-484, -289, -118, null], "900 K": [-539, -342, -161, null]}, "b": {"300 K": [-396, -206, -67, null], "600 K": [-489, -294, -124, null], "900 K": [-548, -351, -171, null]}, "c": {"300 K": [-393, -204, -63, null], "600 K": [-483, -288, -115, null], "900 K": [-534, -337, -152, null]}}, "conductivity_over_relaxation_time_1e18_per_ohm_m_s": {"300 K": [0.059, 0.58, 5.4, null], "600 K": [0.056, 0.56, 5.2, null], "900 K": [0.053, 0.53, 5.0, null]}, "conductivity_over_relaxation_time_by_axis_1e18_per_ohm_m_s": {"a": {"300 K": [0.054, 0.54, 4.9, null], "600 K": [0.051, 0.51, 4.7, null], "900 K": [0.048, 0.48, 4.5, null]}, "b": {"300 K": [0.063, 0.63, 6.0, null], "600 K": [0.061, 0.61, 5.9, null], "900 K": [0.059, 0.59, 5.7, null]}, "c": {"300 K": [0.059, 0.59, 5.3, null], "600 K": [0.056, 0.55, 5.1, null], "900 K": [0.051, 0.51, 4.7, null]}}, "fermi_level_above_the_conduction_band_bottom_eV": {"300 K": [-0.05, 0.02, 0.16, null], "600 K": [-0.16, -0.04, 0.14, null], "900 K": [-0.3, -0.11, 0.11, null]}, "conductivity_mass_in_electron_masses": {"300 K": [0.48, 0.48, 0.52, null], "600 K": [0.5, 0.51, 0.54, null], "900 K": [0.53, 0.54, 0.57, null]}, "seebeck_mass_in_electron_masses": {"300 K": [0.46, 0.46, 0.47, null], "600 K": [0.47, 0.47, 0.48, null], "900 K": [0.48, 0.48, 0.49, null]}, "highest_power_factor_over_relaxation_time_1e10_W_per_m_K2_s": {"300 K": 2.8, "600 K": 7.5, "900 K": 13}, "doping_at_that_power_factor_per_cm3": {"300 K": 3e+19, "600 K": 8e+19, "900 K": 1e+20}, "seebeck_coefficient_at_that_power_factor_microvolt_per_K": {"300 K": -136, "600 K": -136, "900 K": -141}, "gap_of_these_bands_eV": 5.41}, "structure": {"cell": {"a": 10.272, "b": 3.696, "c": 11.009}, "sites": [["Y", "4c", 0.107, 0.25, 0.2189], ["Y", "4c", 0.1365, 0.25, 0.5552], ["Ge", "4c", 0.1781, 0.25, 0.877], ["O", "4c", 0.0123, 0.25, 0.8437], ["O", "4c", 0.224, 0.25, 0.0352], ["O", "4c", 0.2609, 0.25, 0.7305], ["O", "4c", 0.2689, 0.25, 0.3794], ["O", "4c", 0.4918, 0.25, 0.1049]], "relaxed_in": "r²SCAN", "starting_structure": "a calculated one from the Alexandria database"}, "ground_state": {"method": "r²SCAN", "program": "dft", "energy_above_hull_meV_per_atom": 0, "magnetic_order": "none"}, "notes_on_the_results": {"notes": ["The bands are r²SCAN's, corrected by a fit to HSE06's own levels at 38 k-points. Near the edges the fit misses a point that is left out of it by about 4 meV, on average.", "The bands have a gap of 5.41 eV, against a gap of 4.29 eV in r²SCAN with spin–orbit coupling.", "Within 0.3 eV of their bottom, the conduction bands have minima at Γ (one valley).", "The sums count the calculated bands' states within 1.2 eV of the band edges, with BoltzTraP2's limit on the Fermi function's argument (fd._FD_XMAX) set to 60. For the second set, our script finds the mean squared velocity at each energy in bins of 0.005 meV, on up to eight randomly shifted k-meshes.", "BoltzTraP2 interpolated the bands from 648 k-points that symmetry leaves distinct, and misses further points near the edges by about 1 meV. The crystal's lattice planes lie up to 11.0 Å apart, so each k-point near a band edge was put on a line of 16 across the zone, at right angles to those planes. As a check, the sums were repeated with lines of half as many, and with a Fourier series that is smoother from one line to the next, each time with other random shifts. That changes the given tables of Seebeck coefficients and conductivities by 1% or less, with a coefficient's size taken as at least 86 μV/K and at most 500.", "A null Seebeck coefficient at one doping is where the Fermi level would lie over 0.5 eV beyond the gap, which wasn't calculated."]}, "run_times": {"this_property": ["r²SCAN+SOC single point with band energies, 7 runs (32 atoms, 24 k-points): from 13 s (bands at 4 k-points) to 2.5 min (bands at 61 k-points) on 16 vCPUs, summing to 7.9 min.", "Gaussian-process model of a hybrid's correction to the bands, 3 runs: 2 s each on 4 vCPUs (AMD EPYC), summing to 6 s.", "HSE06+SOC single point with band energies, 5 runs (32 atoms, 12 k-points, bands at 6 k-points, light settings): 2.6 to 3.6 min each on 32 vCPUs (Intel Xeon), summing to 16 min.", "r²SCAN+SOC single point with band energies, 8 runs (32 atoms, 24 k-points, bands at 61 k-points): 1.9 to 6.0 min each on 16 vCPUs (Intel Xeon), summing to 24 min.", "BoltzTraP2, band interpolation and Boltzmann transport, 3 runs (32 atoms, 22 bands): from 20 s to 21 s (both of those: 648 irreducible k-points) on 4 vCPUs (Intel Xeon), summing to 62 s.", "BoltzTraP2, band interpolation and search for valleys (32 atoms, 22 bands, 166 irreducible k-points): 3 s on 4 vCPUs (Intel Xeon).", "Together these used 17 vCPU-hours."]}}